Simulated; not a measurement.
{"formula": "C13H10BrNO2", "space_group": "P-1", "property": "effective masses", "method": {"name": "r²SCAN+rVV10 without spin–orbit coupling or phonons, as the bare bands' conductivity masses, averaged over each edge's carriers at 300 K", "program": "The DFT code and BoltzTraP2 26.3.1"}, "notes": ["A carrier's mass is the harmonic mean over directions.", "The distance to the next band is the least at one k-point, among the states within 0.1 eV of the edge.", "A density-of-states mass gives the effective density of states at 300 K, and can lie under the conductivity mass where a band isn't parabolic.", "Values are capped at 50 mₑ. A heavier mass is only rough, and the interpolation's noise can make it far too light.", "Coordinates of k are in the reciprocal axes of the conventional cell.", "The remaining notes are on the crystal's structure and ground state.", "In a crystal of molecules, the gap in r²SCAN+rVV10 was typically 35 to 45% narrower than by G₀W₀ in our tests."], "structure": {"cell": {"a": 5.925, "b": 8.572, "c": 11.539, "alpha": 88.75, "beta": 82.79, "gamma": 72.68}, "sites": [["C", "2i", 0.0323, 0.0859, 0.1799], ["C", "2i", 0.0567, 0.9318, 0.2264], ["C", "2i", 0.0669, 0.7216, 0.5384], ["C", "2i", 0.0846, 0.5822, 0.6067], ["C", "2i", 0.1074, 0.5873, 0.2647], ["C", "2i", 0.1075, 0.1515, 0.7899], ["C", "2i", 0.1218, 0.439, 0.3279], ["C", "2i", 0.1557, 0.8446, 0.8836], ["C", "2i", 0.1515, 0.1595, 0.4606], ["C", "2i", 0.2982, 0.0773, 0.8522], ["C", "2i", 0.3219, 0.9245, 0.9003], ["C", "2i", 0.3412, 0.3174, 0.329], ["C", "2i", 0.3546, 0.1779, 0.3934], ["H", "2i", 0.1555, 0.152, 0.1957], ["H", "2i", 0.1961, 0.8794, 0.2808], ["H", "2i", 0.1603, 0.0513, 0.5123], ["H", "2i", 0.2737, 0.6039, 0.2212], ["H", "2i", 0.2685, 0.3797, 0.6602], ["H", "2i", 0.3999, 0.6484, 0.4781], ["H", "2i", 0.4278, 0.141, 0.8622], ["H", "2i", 0.4705, 0.8667, 0.9479], ["H", "2i", 0.4983, 0.3364, 0.2794], ["H", "2i", 0.4771, 0.9169, 0.607], ["O", "2i", 0.2598, 0.7409, 0.4705], ["O", "2i", 0.2989, 0.4705, 0.6064], ["N", "2i", 0.0952, 0.3029, 0.7398], ["Br", "2i", 0.1936, 0.6304, 0.9423]], "relaxed_in": "r²SCAN+rVV10", "starting_structure": "a measured one from the Crystallography Open Database"}, "values": {"electron_mass_mₑ": 12, "electron_masses_by_direction_mₑ": {"at 13° from b": 5.5, "at 15° from c": 27, "at 10° from the normal to the bc plane": 46}, "electron_density_of_states_mass_mₑ": 9.6, "effective_density_of_conduction_states_at_300_K_per_cm3": 7.5e+20, "conduction_bottom_at": "zone-boundary point k = (0.5, 0.5, 0)", "distance_to_the_next_conduction_band_eV": 0.07, "hole_mass_mₑ": 6.5, "hole_masses_by_direction_mₑ": {"along a": 2.3, "at 7° from the normal to the ac plane": 46, "at 8° from the normal to the ab plane": "over 50"}, "hole_density_of_states_mass_mₑ": 7.0, "effective_density_of_valence_states_at_300_K_per_cm3": 4.7e+20, "valence_top_at": "zone-boundary point k = (0, 0.5, 0)", "distance_to_the_next_valence_band_eV": 0.22}, "ground_state": {"method": "r²SCAN+rVV10", "program": "dft", "energy_above_hull_meV_per_atom": 267, "magnetic_order": "none"}, "notes_on_the_results": {"notes": ["Holes, whose edge lies at the zone-boundary point k = (0, 0.5, 0): 2.29 mₑ along a, 46.0 at 7° from the normal to the ac plane and 240 at 8° from the normal to the ab plane, with a harmonic mean of 6.49. Their density-of-states mass, with all bands and valleys, is 7.04 mₑ. At the edge's own wavevector, the next band lies 0.26 eV lower. Among the states within 0.1 eV of the edge, that vertical distance falls to about 0.22 eV."], "on_the_method": {"known_error": "We have no test on crystals of molecules or on bands as narrow as its electrons' and holes', whose masses depend strongly on the functional, and whose real carriers often hop as small polarons."}}, "run_times": {"this_property": ["r²SCAN+rVV10 single point with band energies, 4 runs (54 atoms, 24 k-points): from 19 s (bands at 290 k-points) to 87 s (bands at 320 k-points) on 16 vCPUs, summing to 3.0 min.", "BoltzTraP2, band interpolation and Boltzmann transport (54 atoms, 4 bands, 303 irreducible k-points): 2 s on 4 vCPUs (AMD EPYC).", "Together these used 49 vCPU-minutes."]}}